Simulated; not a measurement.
{"formula": "Hf3ZrPd12", "space_group": "P4/mmm", "property": "optical response and colour of a metal", "method": {"name": "r²SCAN", "program": "dft", "known_error": "In our tests on 21 metals, its reflectance near 633 nm missed the measured one by 4 percentage points in the median, but by 19 to 28 in copper, TiN and AuAl₂, and in an earlier test by 38 in VN."}, "notes": ["The spectrum is that of independent particles, without local fields or spin–orbit coupling. The free electrons' damping isn't calculated, but taken as 0.1 eV. The transitions between bands are smeared by 0.1 eV, and their lifetimes, which would smooth peaks and dips, are left out.", "A reflectance is a flat surface's at normal incidence, and the colour is that of its mirror reflection in daylight. They and ε are means over polarisations. The film is free-standing and has that mean ε, and the sunlight is AM1.5G. The sphere is far smaller than the wavelength, and a value for a range is a mean over photon energy.", "The lowest plasmon is taken as the first energy at which ε₁ rises through zero with an ε₂ under 2, or under 5 if that zero is sharp. The strongest peak of energy loss can lie far higher. Over 8 eV ε₁ often grazes zero, so the plasmon can be many eV wide, and another zero could have counted. Its energy hasn't been tested against measurement."], "values": {"unscreened_plasma_energy_of_free_electrons_eV": 2.43, "least_unscreened_plasma_energy_over_polarisations_eV": 2.23, "polarisation_of_plasmon_and_onset": "across c", "lowest_plasmon_eV": 9.72, "interband_onset_eV": null, "reflectance_percent": {"450 nm": 65, "550 nm": 62, "633 nm": 57, "650 nm": 56}, "permittivity_at_633_nm": {"ε1": 34, "ε2": 29}, "interband_ε2": {"0.5 eV": 1.9, "0.75 eV": 2.4, "1 eV": 8.6, "1.25 eV": 13, "1.5 eV": 16, "2 eV": 31, "3 eV": 25, "5 eV": 8.5}, "colour_CIELAB": {"L*": 82, "a*": -2, "b*": -4, "C*": 4}, "sunlight_absorbed_by_an_opaque_piece_percent": 46, "daylight_through_a_10_nm_film_percent": 9, "width_of_hyperbolic_range_eV": 0.0, "absorption_of_a_small_sphere_in_water_um2_per_um3": {"400 to 700 nm": 6.0, "700 to 1350 nm": 1.5}, "mean_interband_ε2_from_800_to_2500_nm": 8.5}, "structure": {"cell": {"a": 3.984, "c": 15.951}, "sites": [["Hf", "1a", 0, 0, 0], ["Hf", "2g", 0, 0, 0.2496], ["Zr", "1b", 0, 0, 0.5], ["Pd", "1c", 0.5, 0.5, 0], ["Pd", "1d", 0.5, 0.5, 0.5], ["Pd", "2h", 0.5, 0.5, 0.2494], ["Pd", "4i", 0, 0.5, 0.1247], ["Pd", "4i", 0, 0.5, 0.374]], "relaxed_in": "r²SCAN", "starting_structure": "a calculated one from the Alexandria database"}, "ground_state": {"method": "r²SCAN", "program": "dft", "energy_above_hull_meV_per_atom": 19, "magnetic_order": "none"}, "notes_on_the_results": {"notes": ["The free electrons' plasma energy is 2.43 eV (2.5 across c and 2.2 along c). The plasmon is given for light polarised across c, where the crystal conducts best. That polarisation's ε₁ first rises through zero at 0.46 eV, but with an ε₂ of 7.9 that is too damped to count as a plasmon. The lowest zero that is sharp, or has little loss, is the plasmon at 9.72 eV.", "Up to 8 eV, the mean ε₂ of the transitions between bands has local peaks of 47 at 2.4 eV and 20 at 4.0 eV. For light polarised across c, the ε₂ of the transitions between bands is already over 1 at 0.3 eV, the lowest energy that is looked at, so no onset is given. A clear window, in which it stays under 1 just above the plasmon, is looked for only where the plasmon lies under 5 eV.", "The absorption of a small sphere of it in water has no strong, clear peak between 0.5 and 5 eV, but rises to 57 μm² per μm³ by 5 eV. The sphere's plasmon needs ε₁ near −3.5 and a small ε₂.", "From 3.53 eV to 3.65 eV, ε₁ is negative for one polarisation and positive for another. But to count as hyperbolic it has to be larger in size than ε₂ in both, and no such range is 0.05 eV wide. Within that stretch it comes nearest at 3.55 eV, where ε is −0.14 + 17i across c and 0.15 + 16i along c."]}, "run_times": {"this_property": ["r²SCAN single point with independent-particle optics (16 atoms, 256 k-points, 128-point k-mesh for the optics, 312 bands, k·p interpolation between the k-points): 9.8 min on 4 vCPUs (Intel Xeon)."]}}